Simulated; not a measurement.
{"title": "A matched pair for the selective deposition of HfO₂: Hf(NMe₂)₄, with butanal as the inhibitor, on Ru(0001) and on HfO₂", "precursor": "Hf(NMe₂)₄ [tetrakis(dimethylamido)hafnium]", "inhibitor": "butanal", "co-reactant": "H₂O [water]", "series": ["Selective deposition: Hf(NMe₂)₄ [tetrakis(dimethylamido)hafnium], after butanal, on two surfaces. The first is each member in turn, and the second is amorphous HfO₂ with 6.7 OH per nm²", "Selective deposition: each precursor, after butanal, on two surfaces. The first is bare Ru(0001), and the second is amorphous HfO₂ with 6.7 OH per nm²", "Selective deposition: Hf(NMe₂)₄ [tetrakis(dimethylamido)hafnium], after each inhibitor, on two surfaces. The first is bare Ru(0001), and the second is amorphous HfO₂ with 6.7 OH per nm²"], "method": "Plane-wave PAW DFT, on periodic slabs. Learned potentials quenched any glass and proposed the poses and paths, and r²SCAN+rVV10 refined the lowest, so it gives the structures, bond lengths and charges. The other functionals' energies are single points on those structures, with hybrids only where the slab has a gap. A lower pose or path may exist, and only a few sorts of first reaction were searched. On a layer those were up to three sorts at what is left of the surface, and one attack on the inhibitor.", "known_errors": "Such calculations failed our test of whether they predict a measured selectivity. A kinetic rule, which we fixed beforehand, turned their energies into a call of growth on one surface, on the other, or with no selectivity. It was right for 22 of 50 published cases (44%), where always saying “no selectivity” is right for 25. Of the 25 selective cases it got 6 and had 3 backwards, and it called 9 of the other 25 selective. Where all the functionals agreed it was right for 19 of 38. On 24 further cases it got 11, as does that same guess. This tests the slabs, the energies and that rule together, and says nothing of any one energy's accuracy. The simpler comparisons of rates that are given here weren't tested themselves, and neither they nor the methods' agreement should be read as a forecast of whether or where a film grows. Each surface is one small, ideal patch, which is taken to stay as it is. A rate is that of the most reactive site that was found, however scarce, so a face with few such sites can seem as reactive as one with many. Steps, grain boundaries, dirt, later reactions, the precursor's decomposition in the gas and the growth of nuclei are left out, so a ratio of first steps' rates isn't a film's selectivity. This method's transition states missed our check against measurements: r²SCAN+rVV10 put 18 of 19, mostly of small molecules on silicon and metals, lower against the gas than experiments do, and was off by 0.38 eV on average (76% of their mean size, or 3.7 decades in a rate at 250 °C), and rev-vdW-DF2 by 0.30 eV (59%). A second check judged r²SCAN+rVV10's mean errors by pass marks that we fixed beforehand. Its measurements are mostly of small molecules, and its desorptions mostly of weakly bound ones, near 200 K. The 55 free-energy barriers to desorption from metals were 22% off, mostly too high, which passes, but is no better than guessing one value for all (rev-vdW-DF2 was 30% off, mostly too low, and misses). Without Au and Ag r²SCAN+rVV10's error is 32%, which would miss. The 31 on bare oxides and graphite were 18% off, which passes (rev-vdW-DF2 was 29% off, and misses). The 20 prefactors of desorption were 1.5 decades off, mostly too high, which only just passes, but is no better than guessing one value for all. The 16 free-energy barriers to a first reaction on metals were 26% off, mostly too low, which misses (rev-vdW-DF2 was 26% off, mostly too low, and misses). The 14 free-energy barriers to a layer's decomposition on metals were 51% off, mostly too high, which misses, and is no better than guessing one value for all (rev-vdW-DF2 was 50% off, and misses). The worst was four times too high, in a perfect layer that left its fragments no free site, and 3 more layers gave no value. The 10 chances that a precursor reacts at a collision were 4.2 decades off, too high in 8, which misses, and is no better than guessing one value for all (rev-vdW-DF2 was 4.0 decades off, too high in 8, and misses). About half of those references are our estimates from the dose that saturates a face, whereas the calculation is for its best site. The 12 chances that H₂ or CH₄ reacts at a collision with a metal were 1.6 decades off, too high in 12, which passes (rev-vdW-DF2 was 1.0 decades off, too high in 10, and passes). The 43 full layers' densities were 27% off, which misses. On metals the outcome was right for 42 of 43 molecules that react on heating, and 18 of 27 that leave whole, which misses. Another 5 of its slowest cases hadn't ended. No rate was checked for a precursor of Mo, Ru or Hf, on a native oxide, or for any precursor on a layer.", "definitions": "Energies are electronic ones, in eV, with no zero-point term. A binding energy, a top and a reaction energy count from the surface and the molecule apart, and are negative where they lie lower. A reaction's top is its highest saddle, or what stands in for one, and its products may lie higher still. Its barrier is that top above the whole molecule's bound state, as it's given. No barrier was searched between that state and the gas or a path's start, so the desorption barrier is taken as the binding's size. A reaction's values are those of the site where its path was followed, and its product may lie lower at another. A table of the fastest reaction's rates takes each method's own fastest at each temperature. But on a layer each reaction's way in from the gas was followed too, and gives the top where it's the harder step. A layer's loss counts from the intact layer, with any co-reactant apart. It's that of one of the better-held molecules, so a weaker one may go sooner, and the last ones later. A method that has no value for it is given r²SCAN+rVV10's in the fates. Those and the uptakes are a freshly dosed layer's, before any co-reactant. A star marks what is bound to the surface, and ·H a molecule or ligand that has taken up a hydrogen.", "rates": {"about": "Rates are by transition-state theory, from each named method's energies on r²SCAN+rVV10's structures, with a value for each temperature. The spread is the range of the methods' logarithms. rev-vdW-DF2 and optB88-vdW are close kin, so their agreement shows little. Gases are ideal, with their translation, rigid rotation, symmetry number and spin. Calculated vibrations are r²SCAN+rVV10's harmonic ones, of the whole molecule and of the surface's light atoms that it engages. A small imaginary one counts as real, and any under 50 cm⁻¹ is raised to that. Estimated vibrations come from a rule of ours, which turns a gas's rigid motions into soft vibrations and is fitted to calculated ones, so their prefactors are only typical ones. On 919 calculated states, most of them outside that fit, it misses the free energy's thermal part by 12% on average (about 13-fold in a rate at 280 °C), and by far more with bulky ligands, so it's shifted to match a like calculated state where there is one. For a bulky precursor that is bonded or reacting on an insulator's layer, that shift instead comes from fits of ours to how tightly its structure is held, made on about 4,000 calculated states. With each face left out in turn, they miss those states' thermal part by 5% on average (about threefold in a rate at 250 °C). They're less sure in the most crowded states, and at a top that is no saddle. On a conductor's layer the same fits are used, and are less sure, since they were made on insulators. They're corrected there by half of their mean miss on the clean face, for that precursor or else for others. Every site is taken to cover 0.2 nm², to match the calculated one, to ignore its neighbours and to trap each molecule that strikes it while it's empty. Desorption follows from that by detailed balance. “At once” marks a constant over kT/h, about 10¹³ s⁻¹, where this theory fails and no spread is given. A reaction's rate is how fast an unreacted site is converted for good, if that were its only reaction. A product can fall back until its by-product leaves, or until a further step uses it up, which is assumed to take a second. Only the time that a site spends unreacted is counted, so a rate can exceed that step's. A layer's group that leaves as a molecule counts as lost only once it's in the gas. An H atom that splits off an arriving molecule on a metal is assumed not to return. The rate includes the wait for a molecule, so it can't exceed the collisions, and methods that all reach that limit may still differ on the barrier. Tunnelling, other conformers and a weakly bound molecule's free gliding are left out, so the spread isn't the whole error. These are single steps on an ideal face, and not rates of growth.", "celsius": [150, 250, 350], "pressures_Pa": {"precursor": 10, "inhibitor": 100, "co-reactant": 100}}, "surfaces": {"Ru(0001)": {"is": "bare Ru(0001)", "work_function_eV": {"r²SCAN+rVV10": 5.15}}, "HfO₂": {"is": "amorphous HfO₂ with 6.7 OH per nm²", "note": "This is one patch of 1.2 nm² of one glass, whose sites differ from each other and from other patches'.", "slab's_band_edges_from_the_vacuum_eV": {"r²SCAN+rVV10": {"highest_filled": -5.69, "lowest_empty": -1.4}, "HSE06-D3(BJ)": {"highest_filled": -6.39, "lowest_empty": -1.07}}}}, "precursor_on_the_clean_surfaces": {"Ru(0001)": {"cell": "1.01 nm², 64 atoms before the gas, 3×3 k-points and 510 eV", "doubts": ["Some of these results are doubtful; see the notes after them."], "whole_molecule": {"held_by": "3 bonds between its Hf and the face's Ru and 3 bonds between its N and the face's Ru", "shortest_distances_Å": {"its Hf to the face's Ru": 2.85, "its N to the face's Ru": 2.22}, "its_most_stretched_bond": "Hf–N, by 5%", "bader_charge_of_the_bound_molecule_e": 0.01, "binding_energy_eV": {"r²SCAN+rVV10": -4.0, "rev-vdW-DF2": -3.24, "optB88-vdW": -3.21, "spread": "0.79 eV (20%)"}, "vibrations": "calculated", "desorption": {"log10_rate_constant_per_second": {"r²SCAN+rVV10": [-23.9, -14.8, -8.6], "rev-vdW-DF2": [-14.8, -7.4, -2.5], "optB88-vdW": [-14.5, -7.2]}}}, "fastest_reaction_by_r²SCAN+rVV10_at_250_C": {"equation": "Hf(NMe₂)₄ → C₈H₂₃HfN₄* + H*, by C–H scission", "doubts": ["Some of these results are doubtful; see the notes after them."], "sort": "scission of one of its C–H bonds", "lengths_at_its_top_Å": {"C–H, parting": 1.52}, "bader_charge_of_the_gas's_atoms_at_its_end_e": -0.48, "barrier_eV": {"r²SCAN+rVV10": 0.43, "rev-vdW-DF2": 0.4, "optB88-vdW": 0.49, "spread": "0.09 eV (21%)"}, "reaction_energy_eV": {"r²SCAN+rVV10": -4.51, "rev-vdW-DF2": -3.7, "optB88-vdW": -3.55, "spread": "0.96 eV (21%)"}, "vibrations": "calculated", "notes_on_the_results": {"doubts": ["On its path the molecule comes near its periodic image, so the values include that contact."]}}, "log10_rate_of_the_fastest_reaction_per_site_per_second": {"r²SCAN+rVV10": [4.1, 4.1, 4.0], "rev-vdW-DF2": [4.1, 4.1, 4.0], "optB88-vdW": [4.1, 4.1, 4.0], "spread": [0.0, 0.0, 0.0]}, "other_reactions": [{"equation": "Hf(NMe₂)₄ → Hf(NMe₂)₃* + NMe₂*", "doubts": ["Some of these results are doubtful; see the notes after them."], "r²SCAN+rVV10": {"reaction_energy_eV": -3.94}, "notes_on_the_results": {"doubts": ["At 250 °C its product mostly falls back.", "On its path the molecule comes near its periodic image, so the values include that contact."]}}], "notes_on_the_results": {"doubts": ["The bound molecule comes within 2.8 Å of its periodic image, so its energy includes that contact."]}}, "HfO₂": {"cell": "1.19 nm², 105 atoms before the gas, 1×1 k-points and 540 eV", "doubts": ["Some of these results are doubtful; see the notes after them."], "whole_molecule": {"held_by": "1 bond between its Hf and the face's O, 1 bond between its N and the face's Hf and 1 hydrogen bond between its N and the face's H", "shortest_distances_Å": {"its Hf to the face's O": 2.13, "its N to the face's Hf": 2.33, "its N to the face's H": 1.88}, "its_most_stretched_bond": "Hf–N, by 11%", "bader_charge_of_the_bound_molecule_e": 0.07, "binding_energy_eV": {"r²SCAN+rVV10": -2.19, "rev-vdW-DF2": -1.83, "optB88-vdW": -2.14, "HSE06-D3(BJ)": -2.18, "ωB97M-V": -2.24, "spread": "0.41 eV (19%)"}, "vibrations": "calculated", "desorption": {"log10_rate_constant_per_second": {"r²SCAN+rVV10": [-2.5, 2.2, 5.5], "rev-vdW-DF2": [1.7, 5.7, 8.3], "optB88-vdW": [-1.9, 2.7, 5.9], "HSE06-D3(BJ)": [-2.4, 5.5], "ωB97M-V": [-3.2, 1.7, 5.0]}}}, "fastest_reaction_by_r²SCAN+rVV10_at_250_C": {"equation": "O–H* + Hf(NMe₂)₄ → O–Hf(NMe₂)₃* + HNMe₂", "doubts": ["Some of these results are doubtful; see the notes after them."], "sort": "exchange of its NMe₂ with the face's O–H", "lengths_at_its_top_Å": {"O–H, parting": 1.1, "H–N, forming": 1.5, "Hf–O, forming": 2.56}, "barrier_eV": {"r²SCAN+rVV10": 0.13, "rev-vdW-DF2": 0.16, "optB88-vdW": 0.12, "HSE06-D3(BJ)": 0.13, "ωB97M-V": 0.11, "spread": "0.05 eV (38%)"}, "desorption_barrier_of_the_by_product_eV": {"r²SCAN+rVV10": 1.08, "rev-vdW-DF2": 0.94, "optB88-vdW": 1.08, "HSE06-D3(BJ)": 0.92, "ωB97M-V": 1.17, "spread": "0.25 eV (23%)"}, "vibrations": "calculated and estimated", "notes_on_the_results": {"doubts": ["Another proposed path, which might be lower, came to nothing in DFT."]}}, "log10_rate_of_the_fastest_reaction_per_site_per_second": {"r²SCAN+rVV10": [4.1, 4.1, 4.0], "rev-vdW-DF2": [4.1, 4.1, 3.9], "optB88-vdW": [4.1, 4.1, 4.0], "HSE06-D3(BJ)": [4.1, 4.1, 4.0], "ωB97M-V": [4.1, 4.1, 4.0], "spread": [0.0, 0.0, 0.1]}, "other_reactions": [{"equation": "Hf(NMe₂)₄ → HfC₈H₂₄N₄(H)*, with what it took from the face in brackets", "no_result": "DFT followed it, but its top, its product or its rate was unsound, so its values are left out. As calculated it wasn't clearly faster than those that are given, though it might be."}, {"equation": "Hf(NMe₂)₄ → Hf(NMe₂)₃* + NMe₂*", "no_result": "DFT followed it, but its top, its product or its rate was unsound, so its values are left out. As calculated it wasn't clearly faster than those that are given, though it might be."}], "notes_on_the_results": {"doubts": ["The face has rearranged under the bound molecule, in that 1 of its Hf–O bonds parted. The binding includes that, and no barrier to it was searched for."]}}}, "inhibitor_on_the_clean_surfaces": {"Ru(0001)": {"cell": "1.01 nm², 64 atoms before the gas, 3×3 k-points and 540 eV", "whole_molecule": {"held_by": "2 bonds between its C and the face's Ru, 2 bonds between its O and the face's Ru and 1 bond between its H and the face's Ru", "shortest_distances_Å": {"its C to the face's Ru": 2.16, "its O to the face's Ru": 2.12, "its H to the face's Ru": 1.82}, "its_most_stretched_bond": "C–O, by 12%", "bader_charge_of_the_bound_molecule_e": -0.56, "binding_energy_eV": {"r²SCAN+rVV10": -1.67, "rev-vdW-DF2": -1.35, "optB88-vdW": -1.28, "spread": "0.39 eV (23%)"}, "vibrations": "calculated", "desorption": {"log10_prefactor_per_second_at_250_C": 18.3, "log10_rate_constant_per_second": {"r²SCAN+rVV10": [-1.5, 4.8], "rev-vdW-DF2": [2.2, 5.3, 7.4], "optB88-vdW": [3.1, 6.0, 8.0]}}}, "fastest_reaction_by_r²SCAN+rVV10_at_250_C": {"equation": "butanal → C₄H₇O* + H*, by C–H scission", "doubts": ["Some of these results are doubtful; see the notes after them."], "sort": "scission of one of its C–H bonds", "lengths_at_its_top_Å": {"C–H, parting": 1.49}, "bader_charge_of_the_gas's_atoms_at_its_end_e": -0.89, "barrier_eV": {"r²SCAN+rVV10": 0.11, "rev-vdW-DF2": 0.15, "optB88-vdW": 0.22, "spread": "0.11 eV (100%)"}, "top_eV": {"r²SCAN+rVV10": -1.56, "rev-vdW-DF2": -1.21, "optB88-vdW": -1.06, "spread": "0.50 eV (32%)"}, "reaction_energy_eV": {"r²SCAN+rVV10": -2.26, "rev-vdW-DF2": -1.88, "optB88-vdW": -1.74, "spread": "0.52 eV (23%)"}, "vibrations": "calculated", "log10_prefactor_per_second_at_250_C": 13.0, "notes_on_the_results": {"doubts": ["Its reaction energy is that of a lower form of the product, to which no way was calculated."]}}, "log10_rate_of_the_fastest_reaction_per_site_per_second": {"r²SCAN+rVV10": [5.5, 5.4, 5.4], "rev-vdW-DF2": [5.5, 5.4, 5.4], "optB88-vdW": [5.5, 5.4, 5.4], "spread": [0.0, 0.0, 0.0]}}, "HfO₂": {"cell": "1.19 nm², 105 atoms before the gas, 1×1 k-points and 540 eV", "whole_molecule": {"held_by": "1 bond between its O and the face's Hf", "shortest_distances_Å": {"its O to the face's Hf": 2.38}, "bader_charge_of_the_bound_molecule_e": 0.0, "binding_energy_eV": {"r²SCAN+rVV10": -1.22, "rev-vdW-DF2": -1.01, "optB88-vdW": -1.24, "HSE06-D3(BJ)": -1.23, "ωB97M-V": -1.28, "spread": "0.27 eV (22%)"}, "vibrations": "calculated", "desorption": {"log10_prefactor_per_second_at_250_C": 17.8, "log10_rate_constant_per_second": {"r²SCAN+rVV10": [4.5, 7.1, 8.8], "rev-vdW-DF2": [7.0, 9.1, 10.5], "optB88-vdW": [4.4, 7.0, 8.7], "HSE06-D3(BJ)": [4.5, 7.0, 8.7], "ωB97M-V": [3.9, 6.5, 8.3], "spread": [3.1, 2.6, 2.2]}}}, "fastest_reaction_by_r²SCAN+rVV10_at_250_C": {"equation": "butanal → C₄H₇O* + H*, as an enolate", "doubts": ["Some of these results are doubtful; see the notes after them."], "sort": "loss of a proton from the carbon next to its C=O", "lengths_at_its_top_Å": {"C–H, parting": 1.37, "H–O, forming": 1.28, "O–Hf, forming": 2.19}, "bader_charge_of_the_gas's_atoms_at_its_end_e": -0.1, "barrier_eV": {"r²SCAN+rVV10": 0.86, "rev-vdW-DF2": 0.85, "optB88-vdW": 0.95, "HSE06-D3(BJ)": 0.96, "ωB97M-V": 1.2, "spread": "0.35 eV (41%)"}, "top_eV": {"r²SCAN+rVV10": -0.36, "rev-vdW-DF2": -0.16, "optB88-vdW": -0.28, "HSE06-D3(BJ)": -0.27, "ωB97M-V": -0.08, "spread": "0.28 eV (78%)"}, "reaction_energy_eV": {"r²SCAN+rVV10": -0.99, "rev-vdW-DF2": -0.76, "optB88-vdW": -0.91, "HSE06-D3(BJ)": -1.02, "ωB97M-V": -0.86, "spread": "0.26 eV (26%)"}, "vibrations": "calculated", "log10_prefactor_per_second_at_250_C": 12.6, "notes_on_the_results": {"doubts": ["By r²SCAN+rVV10 at 250 °C its product mostly falls back, so its rate rests on the assumed further step, and would be higher if that is quicker.", "Its reaction energy is that of a lower form of the product, to which no way was calculated."]}}, "log10_rate_of_the_fastest_reaction_per_site_per_second": {"r²SCAN+rVV10": [-5.0], "rev-vdW-DF2": [-4.0, -5.7, -6.8], "optB88-vdW": [-3.4, -4.3, -5.6], "HSE06-D3(BJ)": [-2.0, -3.2, -4.7], "ωB97M-V": [-4.2, -4.6, -5.8]}, "other_reactions": [{"equation": "butanal → butanal*, bound by its C and its O", "r²SCAN+rVV10": {"top_eV": -0.85, "reaction_energy_eV": -0.92}, "notes_on_the_results": {"doubts": ["At 250 °C its product mostly falls back."]}}, {"equation": "O–H* + butanal → O–(butanal·H)*", "r²SCAN+rVV10": {"reaction_energy_eV": -0.75}, "notes_on_the_results": {"doubts": ["At 250 °C its product mostly falls back.", "A neighbouring proton served, and at the path's end its group hasn't got the reacting group's own in return."]}}]}}, "inhibitor_layers": {"Ru(0001)": {"form": "a layer of C₄H₇O from butanal, held by C–Ru and O–Ru bonds (butanal → C₄H₇O* + ½ H₂)", "molecules_in_the_cell": 6, "molecules_per_nm2": 3.8, "height_Å": 4.8, "bonds_to_the_face": {"C–Ru": {"for_each_molecule": 3.0, "mean_Å": 2.32}, "O–Ru": {"for_each_molecule": 1.5, "mean_Å": 2.18}}, "share_of_the_face_hidden_from_above": 0.96, "widest_opening_from_above_Å": 0.7, "widest_opening_with_one_missing_Å": 2.8, "energy_of_adding_the_first_eV": {"r²SCAN+rVV10": -1.62, "rev-vdW-DF2": -1.35, "optB88-vdW": -1.27, "spread": "0.35 eV (22%)"}, "loss_by_H₂O": {"equation": "C₄H₇O* + H₂O → butanal + OH*", "doubts": ["Some of these results are doubtful; see the notes after them."], "top_eV": {"rev-vdW-DF2": 0.17, "optB88-vdW": 0.21}, "reaction_energy_with_the_by_product_in_the_gas_eV": {"rev-vdW-DF2": 0.55, "optB88-vdW": 0.58}, "vibrations": "calculated", "log10_rate_per_molecule_per_second": {"optB88-vdW": [-0.5]}, "notes_on_the_results": {"doubts": ["This is of H₂O's binding. The face has rearranged under the bound molecule, in that 1 of its Ru–O bonds parted. The binding includes that, and no barrier to it was searched for.", "The layer is crowded, in that its weakest molecule gains 0.3 eV less than a lone one in r²SCAN+rVV10. Any one molecule's loss can relieve that, so a fast loss may only thin the layer."]}}}, "HfO₂": {"no_layer": "No layer was built, since by r²SCAN+rVV10 the whole molecule leaves within a second even at 100 °C, and no reaction that was found would leave a lasting product within an hour at 1 kPa and up to 400 °C."}}, "precursor_on_a_full_layer": {"Ru(0001)": {"cell": "1.57 nm², with 172 atoms in the slab and its layer, 2×2 k-points and a cutoff of 540 eV", "whole_molecule": {"held_by": "no bond or hydrogen bond, going by distances", "shortest_distances_Å": {"its Hf to an inhibitor's H": 3.22}, "height_of_its_Hf_above_the_undisturbed_layer's_highest_heavy_atom_Å": 2.7, "bader_charge_of_the_bound_molecule_e": 0.02, "binding_energy_eV": {"r²SCAN+rVV10": -0.76, "rev-vdW-DF2": -0.64, "optB88-vdW": -0.94, "spread": "0.30 eV (39%)"}, "vibrations": "estimated", "desorption": {"log10_prefactor_per_second_at_250_C": 19.1, "log10_rate_constant_per_second": {"r²SCAN+rVV10": [11.3, 12.8, "at once"], "rev-vdW-DF2": [12.8, "at once", "at once"], "optB88-vdW": [9.2, 11.1, 12.4], "spread": [3.6, null, null]}}}, "fastest_reaction_by_r²SCAN+rVV10_at_250_C": {"equation": "Hf(NMe₂)₄ → C₈H₂₃HfN₄* + H*, by C–H scission", "doubts": ["Some of these results are doubtful; see the notes after them."], "sort": "scission of one of its C–H bonds", "lengths_at_its_top_Å": {"C–H, parting": 1.79}, "barrier_eV": {"r²SCAN+rVV10": 1.3, "rev-vdW-DF2": 1.36, "optB88-vdW": 1.36, "spread": "0.06 eV (5%)"}, "reaction_energy_eV": {"r²SCAN+rVV10": 0.03, "rev-vdW-DF2": 0.18, "optB88-vdW": -0.1, "spread": "0.28 eV"}, "vibrations": "estimated", "log10_prefactor_per_second_at_250_C": 11.5, "notes_on_the_results": {"doubts": ["By r²SCAN+rVV10 at 250 °C its H could return within a second, so its rate holds only if that H is carried off.", "Its product has a HfC₈H₂₃N₄ with no bond to the face or the layer. Whether that would stay wasn't calculated."]}}, "log10_rate_of_the_fastest_reaction_per_site_per_second": {"r²SCAN+rVV10": [-8.8, -7.8, -7.2], "rev-vdW-DF2": [-11.0, -9.7, -8.7], "optB88-vdW": [-7.3, -6.7, -6.2], "spread": [3.7, 3.0, 2.5]}, "other_reactions": [{"equation": "Hf(NMe₂)₄ → Hf(NMe₂)₃* + NMe₂*", "doubts": ["Some of these results are doubtful; see the notes after them."], "r²SCAN+rVV10": {"reaction_energy_eV": 1.01}, "notes_on_the_results": {"doubts": ["At 250 °C its product mostly falls back.", "The search moved inhibitors by up to 2.2 Å across the face, and the energies include that. No barrier to those moves was calculated, so the layer may block more than this shows."]}}]}}, "precursor_on_a_layer_with_one_molecule_missing": {"Ru(0001)": {"cell": "1.57 nm², with 160 atoms in the slab and its layer, 2×2 k-points and a cutoff of 540 eV", "whole_molecule": {"held_by": "bonding of its Hf to an inhibitor's O and bonding of its N to the face's Ru", "shortest_distances_Å": {"its N to the face's Ru": 2.27, "its Hf to an inhibitor's O": 2.26}, "height_of_its_Hf_above_the_undisturbed_layer's_highest_heavy_atom_Å": -0.4, "bader_charge_of_the_bound_molecule_e": 0.2, "binding_energy_eV": {"r²SCAN+rVV10": -1.16, "rev-vdW-DF2": -0.55, "optB88-vdW": -0.88, "spread": "0.61 eV (53%)"}, "vibrations": "estimated", "desorption": {"log10_rate_constant_per_second": {"r²SCAN+rVV10": [10.8, "at once", "at once"], "rev-vdW-DF2": ["at once", "at once", "at once"], "optB88-vdW": ["at once", "at once", "at once"]}}}, "fastest_reaction_by_r²SCAN+rVV10_at_250_C": {"equation": "Hf(NMe₂)₄ → C₈H₂₃HfN₄* + H*, by C–H scission", "doubts": ["Some of these results are doubtful; see the notes after them."], "sort": "scission of one of its C–H bonds", "lengths_at_its_top_Å": {"C–H, parting": 1.61}, "barrier_eV": {"r²SCAN+rVV10": 0.78, "rev-vdW-DF2": 0.41, "optB88-vdW": 0.48, "spread": "0.37 eV (47%)"}, "top_eV": {"r²SCAN+rVV10": -0.38, "rev-vdW-DF2": -0.14, "optB88-vdW": -0.4, "spread": "0.26 eV (68%)"}, "reaction_energy_eV": {"r²SCAN+rVV10": -1.01, "rev-vdW-DF2": -0.68, "optB88-vdW": -0.94, "spread": "0.33 eV (33%)"}, "vibrations": "estimated", "log10_prefactor_per_second_at_250_C": 17.8, "notes_on_the_results": {"doubts": ["By r²SCAN+rVV10 at 250 °C its H could return within a second, so its rate holds only if that H is carried off."]}}, "log10_rate_of_the_fastest_reaction_per_site_per_second": {"r²SCAN+rVV10": [2.7, 1.6, 0.9], "rev-vdW-DF2": [-0.1, -0.7, -1.1], "optB88-vdW": [3.1, 1.8, 1.0], "spread": [3.2, 2.5, 2.1]}, "other_reactions": [{"equation": "Hf(NMe₂)₄ → Hf(NMe₂)₃* + NMe₂*", "doubts": ["Some of these results are doubtful; see the notes after them."], "r²SCAN+rVV10": {"top_eV": -0.86}, "notes_on_the_results": {"doubts": ["At 250 °C its product mostly falls back.", "Its own way in had a hump, which isn't counted, since in the learned potential another pose gets to the face more easily. No path between the two was searched.", "The search moved inhibitors by up to 2.3 Å across the face, and the energies include that. No barrier to those moves was calculated, so the layer may block more than this shows."]}}]}}, "comparison": {"about": "These are calculated steps on ideal slabs, and no forecast of whether or where a film grows, even where the methods agree. A rule that we built on such steps called 22 of 50 published cases of selective deposition rightly (44%), where always saying “no selectivity” gets 25. What follows comes from the same states as the rates above. The precursor's uptake is how often an empty site gains it for at least a second. Where the bound molecule stays that long, every collision is assumed to count, less any that a calculated saddle before that state turns back. Otherwise it's the collisions times the chance of its likeliest reaction that leaves its central atom there. It has a range where a product can fall back or carry that atom off, or where the whole molecule, if it ignored its neighbours, would fill most sites but leaves within a second, as the further step that uses that state up takes a second or no time. Where r²SCAN+rVV10 has a by-product leave within that second, its calculated exit is the further step, and gives no range. By our own criterion the inhibitor stays where a lone molecule takes the layer's form within 100 s at 100 Pa, and then can't return to the gas within a second. A form that loses an H to a metal, or an acidic one to a bare metallic nitride's N or a metal's adsorbed O (whose hop to the metal is assumed), stays instead unless it's over 0.2 eV uphill in free energy, with that H adsorbed or gone as H₂ at 0.1 Pa, and always where we lack the H's energy. The layer is then taken to be complete, unless heat removes one of its molecules, or takes one over the top of a scission on a metal (other than a β hydrogen's), within a second, which may only thin it, and the precursor then has no rate. Nor has it where a form that wouldn't last crosses such a top, or loses one of two fragments other than H, sooner than it returns to the gas. Otherwise, where no form stays the surface is taken to be clean, though a few molecules may still break there, and where only another form does, whose layer wasn't calculated, the precursor has no rate. A layer is full by our own cut-off on what a further molecule gains, and a missing molecule's site is as it was before the inhibitor came. Further bonds, cross-links and reactions of a molecule's leftover ligands are left out, and only a few sorts of loss were searched. A form that has given off a by-product is assumed not to return, though on a hydroxylated oxide it might, by taking a neighbouring OH's proton.", "the_inhibitor's_fate": {"Ru(0001)": {"note": "These leave out its decomposition, which has no calculated rate.", "r²SCAN+rVV10": ["stays unless it decomposes", "stays unless it decomposes", "stays unless it decomposes"], "rev-vdW-DF2": ["stays unless it decomposes", "stays unless it decomposes", "stays unless it decomposes"], "optB88-vdW": ["stays unless it decomposes", "stays unless it decomposes", "stays unless it decomposes"]}, "HfO₂": {"r²SCAN+rVV10": ["doesn't stay", "doesn't stay", "doesn't stay"], "rev-vdW-DF2": ["doesn't stay", "doesn't stay", "doesn't stay"], "optB88-vdW": ["doesn't stay", "doesn't stay", "doesn't stay"], "HSE06-D3(BJ)": ["doesn't stay", "doesn't stay", "doesn't stay"], "ωB97M-V": ["doesn't stay", "doesn't stay", "doesn't stay"]}}, "log10_of_the_precursor's_uptake_on_Ru(0001)_over_that_on_HfO₂": {"without the inhibitor": {"r²SCAN+rVV10": [0.0, 0.0, 0.0], "rev-vdW-DF2": [0.0, 0.0, 0.2], "optB88-vdW": [0.0, 0.0, 0.0], "spread": [0.0, 0.0, 0.2]}}, "at_250_C": {"without the inhibitor": "By r²SCAN+rVV10, on Ru(0001) the precursor binds by 4.0 eV and stays, and is assumed to be taken up at every collision, which is an upper limit, as any barrier on its way in is left out. On HfO₂ the precursor is taken up by reacting (O–H* + Hf(NMe₂)₄ → O–Hf(NMe₂)₃* + HNMe₂), at about 10^4 s⁻¹. Its calculated uptake is within tenfold on the two by all 3 methods. It's over 1 s⁻¹ on both by all 3 methods."}}}